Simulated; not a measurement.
{"formula": "PbO", "space_group": "P6_3mc", "property": "band gap under pressure", "method": {"name": "r²SCAN+rVV10, from cells of slightly less and more volume with the shape and atoms relaxed, at 0 K", "program": "dft", "known_error": "In our tests of r²SCAN on nine mostly stiff crystals without moments, the gap's dE/d ln V was on average 1.0 eV from the measured one and its dE/dP 7 meV per GPa, though a soft crystal's error per GPa can be many times that."}, "notes": ["Its molecules, chains or layers are only weakly bound to one another, so the modulus, and any slope per GPa, is rough.", "The slopes leave out spin–orbit coupling, which can change them.", "The remaining notes are on the crystal's structure and ground state.", "The gap in r²SCAN+rVV10 is typically 20 to 30% too narrow, by our tests."], "caution": "Some of these results are doubtful; see the notes after them.", "values": {"gap_slope_with_pressure_meV_per_GPa": -67.9, "gap_slope_with_log_volume_eV": 1.79, "least_direct_gap_slope_with_log_volume_eV": 0.91, "hydrostatic_bulk_modulus_GPa": 26.3}, "measured": ["Measured on PbO (phase not stated): bulk modulus 23.1 GPa.", "Measured on PbO (massicot, Pbcm): bulk modulus 23 GPa (compression)."], "structure": {"cell": {"a": 3.982, "c": 12.191}, "sites": [["Pb", "2a", 0, 0, 0], ["Pb", "2b", "1/3", "2/3", 0.2338], ["O", "2a", 0, 0, 0.1843], ["O", "2b", "1/3", "2/3", 0.05]], "relaxed_in": "r²SCAN+rVV10", "starting_structure": "a calculated one from the Alexandria database"}, "ground_state": {"method": "r²SCAN+rVV10", "program": "dft", "energy_above_hull_meV_per_atom": 87, "band_gap_eV": 1.83, "band_gap_with_spin_orbit_eV": 1.82, "magnetic_order": "none"}, "notes_on_the_results": {"notes": ["With 2% less and more volume (steps of 0.02 in ln V), and the shape and atoms relaxed, the pressure changes by +0.59 and −0.46 GPa, which is a bulk modulus of 26.3 GPa. Each 1% of volume changes a by 0.12% and c by 0.75%.", "The r²SCAN+rVV10 gap changes by −32 meV when squeezed and by +39 meV when stretched, so dE/d ln V is 1.79 eV and dE/dP is −67.9 meV per GPa.", "The least direct gap changes by −16 meV when squeezed and by +21 meV when stretched, so its dE/d ln V is 0.91 eV and its dE/dP is −34.7 meV per GPa.", "Its elastic constants didn't settle whether the structure is mechanically stable, and these results are for it with its symmetry kept.", "A slope of under 1 eV in the volume is within the method's error, so even its sign is unsure.", "The remaining notes are on the crystal's structure and ground state.", "The crystal lies 87 meV per atom above another structure of this formula, a measured one (COD 9012701) in space group P4/nmm."]}, "run_times": {"this_property": ["r²SCAN+rVV10 relaxation in a fixed cell, 5 runs (8 atoms, 300 k-points): from 4 s (2 steps) to 15 s (4 steps) on 16 vCPUs, summing to 41 s.", "r²SCAN+rVV10 single point with band energies, 3 runs (8 atoms, 72 k-points, bands at 38 k-points): 13 to 14 s each on 4 vCPUs (Intel Xeon), summing to 40 s.", "Together these used 14 vCPU-minutes."]}}